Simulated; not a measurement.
{"formula": "AmGe(PO4)2", "space_group": "C2/m", "property": "refractive index and optical absorption", "method": {"name": "r²SCAN by independent particles, moved to HSE06's gap, without excitons, local fields, phonons or spin–orbit coupling", "program": "dft", "known_error": "In our test on PbTe, whose gap spin–orbit coupling nearly closes, this method falsely made it a solar cell of 28% efficiency."}, "notes": ["Spin–orbit coupling, which is left out, may change the gap and this spectrum.", "The onsets share the error of HSE06's gap. We have no test on such magnets, and in our tests on four magnetic dioxides of actinides HSE06 missed the measured gap by 0.3 eV on average.", "The remaining notes are on the crystal's structure and ground state.", "Nearly all the compounds of Am from which the hull is built are copies of like elements' compounds, so a missing competing phase is likelier than usual.", "A partly filled 5f shell has several states in r²SCAN, and a calculation can end in one that is up to 0.1 eV per atom above the lowest, with another gap and another ranking of the magnetic orders. In our tests against measurement, r²SCAN bound trivalent americium too weakly, by about 0.8 eV for each Am atom, and tetravalent by 0.4. So it can make americium divalent where it really isn't.", "The ground state's moments on americium are the spins alone, without the orbital moments that spin–orbit coupling brings. In trivalent americium, the usual kind, the orbital moment cancels the spin, so americium may really have no moment.", "r²SCAN puts the filled 5f levels of americium too high and the empty ones too low, so the real gap may be much wider than r²SCAN's, as it was by 1.5 to 2 eV in our tests of three dioxides.", "With spin–orbit coupling a gap in r²SCAN is usually too narrow, so it needn't be nearer the real one than the gap without.", "r²SCAN can choose the wrong magnetic order, or give one to a crystal that really has none."], "caution": "Some of these results are doubtful; see the notes after them.", "structure": {"cell": {"a": 7.879, "b": 5.089, "c": 7.425, "beta": 94.48}, "sites": [["Am", "2a", 0, 0, 0], ["Ge", "2c", 0, 0, 0.5], ["P", "4i", 0.3684, 0, 0.7053], ["O", "4i", 0.2313, 0, 0.5488], ["O", "4i", 0.311, 0, 0.8947], ["O", "8j", 0.0183, 0.2522, 0.3149]], "relaxed_in": "r²SCAN", "starting_structure": "a guess, made by putting other elements into another crystal's structure, with its cell estimated from like compounds, by learned potentials and a fit to DFT's volumes"}, "values": {"refractive_index_at_long_wavelengths": 1.8, "electronic_permittivity": 3.25, "refractive_index_at_589_nm": 1.96, "refractive_index_at_589_nm_by_polarisation": {"along b": 1.89, "at 34° from a": 1.89, "at 29° from c": 2.09}, "birefringence_at_long_wavelengths": 0.087, "birefringence_at_589_nm": 0.195, "abbe_number": null, "onset_of_direct_absorption_at_1_per_μm_eV": 2.09, "onset_above_band_gap_eV": 0.42, "onset_of_direct_absorption_at_10_per_μm_eV": 4.12, "direct_absorption_at_589_nm_per_μm": 1.1, "efficiency_of_an_ideal_solar_cell_0.5_μm_thick_by_direct_absorption_percent": 20.5}, "ground_state": {"method": "r²SCAN", "program": "dft", "energy_above_hull_meV_per_atom": 89, "magnetic_order": "ferromagnetic", "kind_of_order_is_decided_in_this_method": false}, "notes_on_the_results": {"notes": ["Spin–orbit coupling takes much of r²SCAN's gap, so this spectrum, which lacks it, may be far from the real one.", "Every transition is moved up by 1.50 eV, which makes the least direct gap 1.73 eV, as in HSE06. The band gap in HSE06 is 1.68 eV, and without phonons nothing is absorbed between the two.", "The transition across r²SCAN's least direct gap, at Γ, is weak: its Kane energy 2|p|²/m is 0.02 eV, as a mean over polarisations. That is summed over the 2 transitions within about 0.03 eV of the lowest. No transition at that point up to 3.0 eV higher has a mean Kane energy of 1 eV.", "Direct absorption that is under 1 per μm, but can still matter in a thick piece, begins at the least direct gap of 1.73 eV.", "Some polarisation reaches 1 per μm at 1.76 eV, and at 2.21 eV all of them do, a spread of 0.45 eV. The first polarisation lies at 6° from a and the last at 30° from c, 70° apart.", "Up to 9 eV, the mean ε₂, smoothed by 0.1 eV, has peaks of 0.99 at 2.5 eV, 0.65 at 4.0 eV and 0.79 at 5.2 eV.", "Light of 589 nm lies above the direct gap, so the index there is the real part of a complex one, which we haven't tested and which can change fast with the wavelength. The mean index doesn't rise from 656 nm to 486, where it is 1.90 and 1.79, so it has no Abbe number.", "Sunlight (AM1.5G) offers 23.1 mA/cm² above the band gap of 1.68 eV, of which a film 500 nm thick on a mirror, with no reflection at its front, absorbs 16.3 by direct transitions. With only the radiative loss of a perfect absorber with that gap, a film's efficiency would be 20.5%. That is as uncertain as the absorption near the edge.", "The shift exceeds the gap that it corrects, so the strength of the absorption near the edge is uncertain. Where that absorption is strong, the index is uncertain too, even at long wavelengths. In a magnet one shift for all transitions is crude, and those within an ion's own shell, which colour many such crystals, are missing. Local fields, which are strong in a molecule or a molecular ion, would lower the index most along its bonds, and can halve the birefringence. With Am, spin–orbit coupling could lower the edge by anything from almost nothing to about 1.2 eV, and no value from this spectrum is corrected for that. If p, d or f levels of Am form a band edge, spin–orbit coupling mixes them, which can brighten a weak or forbidden transition, though not one that parity forbids, and can shrink the spread between polarisations. r²SCAN misplaces the f levels of Am, so the transitions from or to them are unreliable.", "The remaining notes are on the crystal's structure and ground state.", "The magnetic order is undecided, since the lowest states are too close to rank with confidence.", "The gap depends on the order: in r²SCAN and on the same k-points, another state, with opposed spins and no net moment, has a gap that is 0.10 eV wider."]}, "run_times": {"this_property": ["HSE06 single point with band energies (12 atoms, 48 k-points, bands at 4 k-points, spin-polarised): 1.8 min on 16 vCPUs (Intel Xeon).", "PBEsol+U single point (12 atoms, 18 k-points, spin-polarised): 12 s on 4 vCPUs (Intel Xeon).", "HSE06 single point (12 atoms, 48 k-points, spin-polarised): 72 s on 16 vCPUs (Intel Xeon).", "r²SCAN single point with independent-particle optics, 2 runs (12 atoms, 256 k-points, spin-polarised): 42 s (1 k-point for the optics, 27 empty bands) and 4.0 min (46 empty bands, k·p interpolation between the k-points) on 16 vCPUs (Intel Xeon).", "Together these used 2.1 vCPU-hours."]}}